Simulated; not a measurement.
{"formula": "La2RuGa6", "space_group": "Fm-3m", "property": "orbital make-up of the electronic states", "method": {"name": "r²SCAN, with Löwdin's projections of the states", "program": "our DFT code", "known_error": "In our tests on 61 crystals, our DFT code and VASP agreed within 0.05 eV on a centre and 1 point on a share nine times in ten, but another choice of orbitals often changes a share by 10 to 60% of itself, and typically moves a centre by 0.1 eV, or by 0.3 for an early metal's d and 0.7 for a metal's p."}, "notes": ["Our DFT code projects the states on free atoms' orbitals, made orthogonal by Löwdin's method, and our own script averages over energy, so counts and shares are approximate.", "A shell's centre is the mean energy of the middle 80% of its filled states, over all its element's atoms, and its marks are the means around their 10% and 90% points. Its count includes its share of the bonds, so a formally empty shell has one too.", "Energies are from the Fermi level, and states are counted down to −12 eV, or −17 for La 5d, Ga 4s and Ga 4p. A shell may have gaps between its marks, so its centre is a mean and needn't be a level. Weight in a distant band can pull a mark far out, and the centre too.", "Densities of states are of both spins, and are converged to about 5%, except beside narrow peaks and in dips. Those at the Fermi level are averaged over about 0.1 eV, so beside a steep edge they take in its tail.", "The rest of the states lies in shells that aren't named, such as most elements' outer s, or in no orbital, as between the atoms. Most metals' empty p shells aren't projected on, so their neighbours' counts and shares take in part of that weight.", "The d shell of La is wide enough to take in part of the neighbours' states, so its weight in the filled states and at the Fermi level can be too high.", "The f shell of La is empty in the free atom, so its count is mixed in from other states, and its weight in the filled states and at the Fermi level depends much on the projection."], "structure": {"cell": {"a": 8.955}, "sites": [["La", "8c", 0.25, 0.25, 0.25], ["Ru", "4a", 0, 0, 0], ["Ga", "24e", 0.2847, 0, 0]], "relaxed_in": "r²SCAN", "starting_structure": "a calculated one from the Alexandria database"}, "values": {"filled_shells": {"La 5d": {"electrons_per_atom": 2.3, "centre_eV": -2.6, "lower_mark_eV": -6.6, "upper_mark_eV": -0.4}, "La 4f": {"electrons_per_atom": 0.2, "centre_eV": -1.5, "lower_mark_eV": -4.8, "upper_mark_eV": -0.1}, "Ru 4d": {"electrons_per_atom": 7.4, "centre_eV": -1.99, "lower_mark_eV": -3.8, "upper_mark_eV": -0.3}, "Ga 4s": {"electrons_per_atom": 1.1, "centre_eV": -6.12, "lower_mark_eV": -9.4, "upper_mark_eV": -3.4}, "Ga 4p": {"electrons_per_atom": 1.9, "centre_eV": -2.91, "lower_mark_eV": -7.8, "upper_mark_eV": -0.7}}, "states_at_the_fermi_level_per_eV_per_atom": 0.64, "mean_states_per_eV_per_atom_in_ranges_from_the_fermi_level": {"−1.5 to 0 eV": 0.5, "−0.3 to 0 eV": 0.77, "0 to 0.3 eV": 0.42, "0 to 1.5 eV": 0.37}, "shares_at_the_fermi_level_percent": {"Ga 4p": 35, "Ru 4d": 33, "La 5d": 20, "Ga 4s": 4, "La 4f": 4, "the rest": 4}, "states_at_the_fermi_level_per_eV_per_atom_of_its_element": {"La 5d": 0.59, "La 4f": 0.12, "Ru 4d": 1.88, "Ga 4s": 0.039, "Ga 4p": 0.33}}, "ground_state": {"method": "r²SCAN", "program": "our DFT code", "energy_above_hull_meV_per_atom": 39, "magnetic_order": "none"}, "notes_on_the_results": {"notes": ["Within 1.5 eV of the Fermi level the density of states, per eV and atom and averaged over about 0.1 eV, is highest (0.84) at −0.10 eV. It stays above half of that from −0.42 to +0.13 eV. Within 1.5 eV of the Fermi level it is lowest (0.27) at +1.25 eV."]}, "run_times": {"this_property": ["Our DFT code, r²SCAN single point with density of states (9 atoms, 7×7×7 k-mesh, 13×13×13 k-mesh for the density of states): 25 s on 4 vCPUs (AMD EPYC)."]}}